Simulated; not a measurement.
{"material": "amorphous SiO₂/largely crystalline HfO₂ with an oxide layer of 50% Ce and 50% Yb, at 3.6×10¹⁴ cations/cm²", "family": "thinner and thicker dipole layers between amorphous silica and largely crystalline hafnia", "design": {"dopant": "Ce", "codopant": "Yb", "share": 50, "cations": 4}, "added_cations_1e14_per_cm2": {"Ce": 1.81, "Yb": 1.81}, "method": "Learned potentials made this structure. NEP89 quenched the two films, and PET-MAD relaxed them, and then, with every mass set to 25 u, melted the middle of the stack at 5000 K, held it at 3200 K for 4.5 ps, cooled it to 1400 K in 9 ps and then to 100 K, and relaxed it. r²SCAN in VASP at 420 eV (PAW, Γ point, dipole correction) then relaxed it for up to 12 steps, towards 0.12 eV/Å. Atoms tagged 0 stayed where the potentials put them, and those tagged 2 moved as one body. A threshold shift is the vacuum step of a blank, which is the same stack with a layer of HfO₂, less this stack's. The learned potential is poor for open 4f shells, so it melted Lu in place of Yb, and only the DFT relaxation tells the two apart. There Yb is trivalent, with its 4f electrons held in the core, so their levels are left out of the gap. Our DFT code has no PAW file of Eu, Gd or Yb with 4f in the core, so VASP calculated these cells. The undoped ones are our DFT code's. The blank's layer has as many cations as this one. What HSE06 adds to the blank is taken from a blank with eight. No cell was tested for whether bonds still join the silica to the hafnia.", "check_against_measurements": "At this dose the method failed its check. With La, Al and Y, mean shifts from the blank were 0.165 V off, where predicting no shift gives 0.166, though the three came out in the measured order. From the stack with no layer, which wasn't the check's zero, they were 0.05 V off. The measured values were interpolated or scaled from other doses, and the other elements and quantities are unchecked at this one. No measured shift was compared for Ce. No measured shift was compared for Yb.", "limits": "There is no silicon channel, gate metal or fixed charge, and the layer was put at the interface by hand. The potentials have no explicit long-range electrostatics. PET-MAD's energies favour large dipoles more than r²SCAN's do, so it probably exaggerates differences between layers. The slab's free faces can set its gap. The melt's height is fixed by an assumed volume for each oxide, which the added thickness mostly repeats.", "note": "This is one small glass. Its step scatters from glass to glass by 0.6 to 1.2 V, depending on the layer, so only the mean of many is a prediction. A state's shares are of its weight inside VASP's PAW spheres, and another division would give other shares.", "zero_of_the_shifts": "The blank only adds HfO₂ to HfO₂, which should shift nothing, yet its vacuum step lies 0.21 ± 0.05 V from that of the stack with no layer, for an unknown cause. So the zero of these shifts is unsure by about that much, and those from the blank were mostly more negative than the measured ones.", "threshold_shift_of_all_cells_V": {"mean": -0.228, "standard_error": 0.074, "cells": 122, "mean_from_the_stack_with_no_layer": -0.015}, "r2SCAN": {"vacuum_step_hafnia_less_silica_eV": -2.405, "slab_gap_eV": 1.058, "highest_filled_state_shares": {"O": 0.97, "Si": 0.01, "Hf": 0.0, "Yb": 0.02, "Ce": 0.0}, "lowest_empty_state_shares": {"O": 0.01, "Si": 0.0, "Hf": 0.0, "Yb": 0.0, "Ce": 0.98}, "threshold_shift_V": 0.537, "largest_force_left_eV_per_angstrom": 0.202, "dopants": {"Ce": {"effective_coordination_number": 3.99, "oxygen_bond_angstrom": 2.184, "share_of_its_oxygens_on_Si": 0.25, "share_of_its_oxygens_on_Hf": 0.88}, "Yb": {"effective_coordination_number": 4.42, "oxygen_bond_angstrom": 2.151, "share_of_its_oxygens_on_Si": 0.75, "share_of_its_oxygens_on_Hf": 0.25}}, "Si_O_Si_bridges": 41, "oxygens_on_one_Si": 14, "O_O_bonds": 0}, "structure_from_the_learned_potentials": {"cell_angstrom": [10.5, 10.5, 28.0], "elements": "O O O O Si O O Si Si Si O O Si O O O O Si Si O O O O O Si Si O Si O O O O O Si Si Si O Si Si Si Si O O O O O O Si O O O O O O O O O O Si Si Si O O Si O O Si O O O Si O O O Hf O O Hf O O O Hf O O Hf O Hf Hf O O O O Hf Hf Hf O O O Hf Hf O O O O O O O Hf Hf Hf Hf O O Hf Hf O O O O Hf O O Hf Hf O Hf O Hf O O O Hf O O O O O O Hf O O O O O Yb O Yb O O O O O Ce Ce O", "tags": "01001011111001110110111010011010100000000111001001101010000100000110111021211212122221222112111221122222221111111222111112112112121212122222121111111111111", "positions_angstrom": [[6.782, 2.084, 7.483], [8.71, 8.471, 10.642], [2.41, 1.189, 8.28], [6.141, 0.869, 5.243], [1.177, 7.267, 11.786], [6.708, 7.78, 6.512], [0.053, 8.31, 12.367], [0.219, 2.208, 10.901], [10.433, 5.239, 9.771], [8.932, 8.388, 12.254], [1.0, 3.825, 14.786], [4.824, 8.987, 5.364], [7.979, 6.825, 6.93], [3.669, 0.054, 10.817], [4.405, 6.376, 9.685], [0.904, 6.408, 10.421], [10.348, 5.186, 8.165], [2.485, 0.427, 9.739], [8.223, 7.174, 9.816], [9.706, 1.882, 7.886], [1.601, 1.425, 10.633], [8.3, 7.022, 12.836], [8.974, 5.787, 10.257], [5.014, 4.557, 7.68], [3.675, 9.292, 11.902], [10.426, 5.354, 6.55], [1.465, 5.712, 6.098], [0.683, 2.314, 14.082], [2.052, 9.408, 9.34], [2.702, 5.34, 8.376], [0.167, 3.724, 10.289], [10.083, 3.88, 5.993], [0.288, 2.485, 12.503], [9.359, 0.531, 8.72], [7.016, 2.098, 5.87], [4.957, 0.007, 5.971], [5.346, 5.989, 5.422], [6.513, 0.741, 8.34], [1.21, 9.049, 8.004], [5.143, 7.518, 6.031], [9.977, 2.309, 6.339], [6.738, 6.856, 10.327], [6.063, 0.802, 13.23], [2.501, 8.17, 11.731], [9.336, 6.486, 6.054], [7.905, 10.429, 8.359], [6.144, 1.138, 9.823], [2.366, 6.455, 7.248], [0.948, 1.643, 6.004], [4.978, 8.379, 11.505], [3.582, 9.967, 13.383], [7.331, 5.355, 7.119], [8.296, 9.691, 12.969], [8.602, 1.874, 5.53], [4.36, 3.736, 10.06], [1.222, 7.476, 7.794], [6.362, 3.542, 5.47], [3.753, 7.246, 6.894], [2.174, 0.802, 6.684], [5.248, 6.887, 10.933], [5.979, 4.816, 6.4], [10.334, 9.829, 8.279], [5.356, 10.391, 7.569], [4.13, 4.898, 8.996], [1.809, 9.721, 6.656], [4.597, 3.219, 13.089], [4.854, 4.784, 13.403], [3.577, 0.885, 5.864], [9.594, 1.172, 10.252], [7.284, 3.784, 11.88], [6.958, 10.089, 13.816], [8.545, 7.534, 8.249], [7.639, 5.554, 20.93], [2.956, 3.818, 18.082], [2.388, 6.673, 21.227], [2.579, 6.498, 19.168], [2.01, 1.418, 14.444], [9.39, 1.422, 21.228], [8.118, 9.723, 17.727], [7.637, 8.08, 20.738], [9.817, 1.605, 14.618], [4.138, 4.09, 22.327], [4.129, 2.833, 20.744], [5.888, 8.046, 22.69], [2.387, 1.424, 21.228], [2.066, 8.495, 17.757], [5.89, 6.672, 21.222], [4.137, 9.339, 22.325], [2.39, 5.239, 22.757], [6.22, 5.187, 14.232], [7.434, 10.476, 15.351], [0.635, 8.08, 20.741], [7.527, 7.979, 18.492], [4.262, 5.243, 18.679], [7.583, 2.95, 18.596], [5.891, 5.238, 22.75], [0.636, 2.83, 20.746], [5.798, 9.22, 18.709], [6.263, 0.073, 17.249], [5.889, 1.422, 21.227], [9.389, 2.794, 22.698], [2.385, 8.046, 22.696], [5.888, 10.486, 22.753], [2.389, 10.488, 22.754], [4.137, 0.307, 20.935], [7.637, 2.83, 20.743], [0.478, 4.762, 18.268], [9.877, 4.376, 16.34], [0.797, 2.84, 18.671], [4.146, 2.212, 18.308], [4.029, 8.204, 18.38], [8.95, 4.547, 14.642], [6.087, 8.721, 14.081], [0.638, 9.335, 22.325], [7.639, 9.334, 22.324], [9.389, 10.485, 22.755], [7.571, 1.735, 17.06], [5.599, 3.797, 18.446], [5.733, 6.692, 19.161], [9.23, 0.716, 16.246], [9.407, 7.12, 18.913], [7.639, 0.305, 20.936], [1.84, 5.775, 14.68], [7.903, 5.102, 13.126], [9.387, 8.043, 22.693], [0.766, 6.842, 18.193], [0.505, 6.215, 16.242], [7.64, 4.088, 22.323], [5.905, 1.348, 18.997], [9.387, 5.237, 22.752], [8.349, 4.413, 17.59], [0.639, 4.087, 22.33], [2.364, 1.492, 19.033], [5.887, 2.798, 22.695], [4.967, 5.812, 12.146], [0.639, 0.304, 20.935], [0.64, 5.552, 20.936], [2.387, 2.797, 22.7], [9.39, 6.671, 21.223], [4.13, 8.082, 20.741], [9.418, 1.998, 19.167], [4.137, 5.556, 20.936], [10.429, 2.449, 16.91], [3.751, 5.275, 14.484], [4.202, 1.397, 14.205], [4.163, 6.538, 17.168], [5.735, 2.585, 11.186], [1.262, 6.09, 12.901], [4.484, 9.213, 16.586], [4.588, 1.402, 16.512], [6.886, 7.351, 16.706], [0.217, 9.891, 16.181], [2.163, 9.546, 15.617], [5.331, 7.28, 15.336], [2.603, 7.657, 14.953]]}, "structure_after_r2SCAN": {"cell_angstrom": [10.5, 10.5, 28.0], "elements": "O O O O Si O O Si Si Si O O Si O O O O Si Si O O O O O Si Si O Si O O O O O Si Si Si O Si Si Si Si O O O O O O Si O O O O O O O O O O Si Si Si O O Si O O Si O O O Si O O O Hf O O Hf O O O Hf O O Hf O Hf Hf O O O O Hf Hf Hf O O O Hf Hf O O O O O O O Hf Hf Hf Hf O O Hf Hf O O O O Hf O O Hf Hf O Hf O Hf O O O Hf O O O O O O Hf O O O O O Yb O Yb O O O O O Ce Ce O", "tags": "01001011111001110110111010011010100000000111001001101010000100000110111021211212122221222112111221122222221111111222111112112112121212122222121111111111111", "positions_angstrom": [[6.782, 2.084, 7.483], [8.748, 8.466, 10.61], [2.41, 1.189, 8.28], [6.141, 0.869, 5.243], [1.171, 7.266, 11.755], [6.708, 7.78, 6.512], [0.066, 8.31, 12.366], [0.207, 2.22, 10.869], [10.424, 5.247, 9.76], [8.947, 8.397, 12.218], [0.982, 3.776, 14.723], [4.824, 8.987, 5.364], [7.979, 6.825, 6.93], [3.638, 0.09, 10.848], [4.425, 6.381, 9.651], [0.883, 6.439, 10.382], [10.348, 5.186, 8.165], [2.476, 0.437, 9.732], [8.226, 7.172, 9.806], [9.706, 1.882, 7.886], [1.591, 1.448, 10.601], [8.299, 7.05, 12.831], [8.963, 5.779, 10.276], [5.014, 4.557, 7.68], [3.662, 9.291, 11.874], [10.426, 5.354, 6.55], [1.465, 5.712, 6.098], [0.672, 2.261, 14.024], [2.059, 9.412, 9.343], [2.702, 5.34, 8.376], [0.159, 3.741, 10.287], [10.083, 3.88, 5.993], [0.292, 2.49, 12.466], [9.359, 0.531, 8.72], [7.016, 2.098, 5.87], [4.957, 0.007, 5.971], [5.346, 5.989, 5.422], [6.513, 0.741, 8.34], [1.21, 9.049, 8.004], [5.143, 7.518, 6.031], [9.977, 2.309, 6.339], [6.751, 6.868, 10.352], [6.04, 0.812, 13.117], [2.498, 8.161, 11.72], [9.336, 6.486, 6.054], [7.905, 10.429, 8.359], [6.114, 1.098, 9.82], [2.366, 6.455, 7.248], [0.948, 1.643, 6.004], [4.964, 8.415, 11.427], [3.576, 9.919, 13.383], [7.331, 5.355, 7.119], [8.308, 9.73, 12.869], [8.602, 1.874, 5.53], [4.332, 3.74, 10.069], [1.222, 7.476, 7.794], [6.362, 3.542, 5.47], [3.753, 7.246, 6.894], [2.174, 0.802, 6.684], [5.244, 6.914, 10.898], [5.979, 4.816, 6.4], [10.334, 9.829, 8.279], [5.356, 10.391, 7.569], [4.13, 4.898, 8.996], [1.809, 9.721, 6.656], [4.574, 3.202, 13.013], [4.852, 4.76, 13.324], [3.577, 0.885, 5.864], [9.583, 1.175, 10.249], [7.236, 3.798, 11.81], [6.949, 10.095, 13.681], [8.545, 7.534, 8.249], [7.657, 5.392, 20.696], [2.968, 3.7, 17.871], [2.405, 6.511, 20.993], [2.614, 6.356, 18.951], [2.008, 1.38, 14.399], [9.407, 1.259, 20.994], [8.127, 9.636, 17.57], [7.655, 7.918, 20.504], [9.814, 1.497, 14.515], [4.155, 3.927, 22.093], [4.147, 2.67, 20.51], [5.905, 7.883, 22.456], [2.405, 1.262, 20.994], [2.096, 8.381, 17.602], [5.907, 6.509, 20.988], [4.154, 9.176, 22.091], [2.408, 5.077, 22.523], [6.229, 5.156, 14.139], [7.418, 10.414, 15.226], [0.652, 7.917, 20.507], [7.542, 7.877, 18.285], [4.28, 5.128, 18.434], [7.587, 2.856, 18.401], [5.908, 5.075, 22.516], [0.653, 2.668, 20.512], [5.823, 9.083, 18.536], [6.266, -0.042, 17.09], [5.906, 1.26, 20.993], [9.406, 2.632, 22.464], [2.403, 7.884, 22.462], [5.905, 10.324, 22.519], [2.406, 10.326, 22.52], [4.155, 0.145, 20.701], [7.655, 2.668, 20.509], [0.502, 4.656, 18.09], [9.873, 4.332, 16.193], [0.818, 2.733, 18.455], [4.157, 2.104, 18.137], [4.061, 8.073, 18.197], [8.948, 4.518, 14.501], [6.067, 8.731, 13.895], [0.655, 9.173, 22.091], [7.656, 9.172, 22.09], [9.406, 10.322, 22.521], [7.542, 1.647, 16.892], [5.606, 3.668, 18.25], [5.747, 6.556, 18.938], [9.213, 0.645, 16.148], [9.401, 6.977, 18.718], [7.656, 0.143, 20.702], [1.836, 5.717, 14.586], [7.912, 5.114, 13.007], [9.405, 7.881, 22.459], [0.775, 6.736, 18.052], [0.49, 6.17, 16.116], [7.657, 3.926, 22.089], [5.896, 1.214, 18.814], [9.404, 5.075, 22.518], [8.349, 4.33, 17.44], [0.656, 3.924, 22.096], [2.376, 1.37, 18.824], [5.904, 2.635, 22.461], [4.926, 5.886, 12.148], [0.656, 0.141, 20.701], [0.658, 5.39, 20.702], [2.404, 2.634, 22.466], [9.408, 6.509, 20.989], [4.147, 7.92, 20.507], [9.434, 1.844, 18.941], [4.155, 5.394, 20.702], [10.404, 2.389, 16.738], [3.736, 5.212, 14.416], [4.192, 1.383, 14.117], [4.189, 6.441, 16.952], [5.705, 2.545, 11.159], [1.238, 6.047, 12.834], [4.489, 9.117, 16.443], [4.591, 1.29, 16.357], [6.886, 7.332, 16.499], [0.222, 9.83, 16.087], [2.157, 9.487, 15.516], [5.315, 7.252, 15.12], [2.59, 7.591, 14.832]]}, "run_times": ["melt and quench of 2 cells with the learned potential PET-MAD, 64 runs (155 atoms): 1,972 to 4,486 s each on 4 vCPUs (AMD EPYC, Intel Xeon).", "r²SCAN relaxation in VASP, 128 runs (155 atoms): 1,279 to 12,850 s each on 16 vCPUs (AMD EPYC, Intel Xeon).", "HSE06 single point in VASP, 4 runs (155 atoms): 1,274 to 2,523 s each on 16 vCPUs (AMD EPYC, Intel Xeon)."]}